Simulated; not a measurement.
{"formula": "ScTiSbO6", "space_group": "P-31c", "property": "refractive index and optical absorption", "method": {"name": "r²SCAN by independent particles, moved to HSE06's gap, without excitons, local fields, phonons or spin–orbit coupling", "program": "dft", "known_error": "In our tests on 54 crystals with direct gaps over 1.2 eV, it missed the refractive index measured below the gap by 3% on average, while Abbe numbers were about a quarter too high, and absorption near the edge was often only half the measured."}, "notes": ["If p, d or f levels of Sb form a band edge, spin–orbit coupling mixes them, which can brighten a weak or forbidden transition, though not one that parity forbids.", "The onsets share the error of HSE06's gap. In our tests on 35 oxides of early transition metals to which it gave over 4 eV, HSE06's gap was always wider than the measured one, mostly an edge of absorption, by 1.0 eV on average.", "The remaining notes are on the crystal's structure and ground state.", "In a wide-gap oxide of Ti, V, Nb, Ta, Mo or W, the gap in r²SCAN is typically 0 to 15% below the measured edge of absorption, by our tests."], "values": {"refractive_index_at_long_wavelengths": 2.08, "electronic_permittivity": 4.35, "refractive_index_at_589_nm": 2.14, "refractive_index_at_589_nm_by_polarisation": {"across c": 2.18, "along c": 2.06}, "birefringence_at_long_wavelengths": 0.106, "birefringence_at_589_nm": 0.113, "abbe_number": 27, "onset_of_direct_absorption_at_1_per_μm_eV": 4.61, "onset_above_band_gap_eV": 0.17, "onset_of_direct_absorption_at_10_per_μm_eV": 4.78, "direct_absorption_at_589_nm_per_μm": 0, "efficiency_of_an_ideal_solar_cell_0.5_μm_thick_by_direct_absorption_percent": 0.0}, "structure": {"cell": {"a": 5.103, "c": 9.12}, "sites": [["Sc", "2b", 0, 0, 0], ["Ti", "2c", "1/3", "2/3", 0.25], ["Sb", "2d", "2/3", "1/3", 0.25], ["O", "12i", 0.0025, 0.3497, 0.1334]], "relaxed_in": "r²SCAN", "starting_structure": "a calculated one from the Alexandria database"}, "ground_state": {"method": "r²SCAN", "program": "dft", "energy_above_hull_meV_per_atom": 58, "magnetic_order": "none"}, "notes_on_the_results": {"notes": ["Every transition is moved up by 1.24 eV, which makes the least direct gap 4.58 eV, as in HSE06. The band gap in HSE06 is 4.44 eV, and without phonons nothing is absorbed between the two.", "The transition across r²SCAN's least direct gap, at Γ, is weak: its Kane energy 2|p|²/m is 0.03 eV, as a mean over polarisations (0.00 across c and 0.08 along c). Several states lie at each end, and the Kane energy is summed over those at one end. The first transition at that point whose mean Kane energy is 1 eV or more lies 0.41 eV higher.", "The polarisations' onsets lie close together: their spread, from where one reaches 1 per μm to where all do, is 0.04 eV.", "Up to 12 eV, the mean ε₂, smoothed by 0.1 eV, has peaks of 4.3 at 5.3 eV, 6.0 at 8.4 eV and 6.3 at 9.3 eV."]}, "run_times": {"this_property": ["HSE06 single point with band energies (18 atoms, 32 k-points, bands at 1 k-point): 12 s on 16 vCPUs (AMD EPYC).", "r²SCAN single point with independent-particle optics (18 atoms, 75 k-points, 142 bands, k·p interpolation between the k-points): 51 s on 4 vCPUs (AMD EPYC).", "r²SCAN single point with independent-particle optics (18 atoms, 75 k-points, 1 k-point for the optics, 47 empty bands): 14 s on 4 vCPUs (AMD EPYC).", "Together these used 7.5 vCPU-minutes."]}}